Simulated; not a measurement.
{"formula": "Ca6PtAg", "space_group": "Amm2", "property": "electric field gradients and quadrupole couplings", "method": {"name": "r²SCAN", "program": "dft", "known_error": "These runs use's own PAW data, which differ from the ground state's."}, "notes": ["The gradients are for atoms at rest. Vzz is the tensor's principal value of largest size. A coupling is the size of eQVzz/h, for the isotope's tabulated quadrupole moment Q (Stone, IAEA, INDC(NDS)-0833, 2021). A site's number counts its element's sites in the structure's order.", "Spin–orbit coupling is left out, which can move the gradients at and beside Pt. In our tests it moved some heavy elements' by next to nothing, and Bi's in Bi₂Se₃ by over half.", "We haven't compared a gradient at Pt with measurement, so the known error doesn't cover it."], "caution": "Some of these results are doubtful; see the notes after them.", "values": {"sites": {"Ca1": {"Vzz_1e21_V_per_m2": 2.76, "asymmetry": 0.47, "isotope": "43Ca", "quadrupole_coupling_size_MHz": 2.73, "highest_NQR_line_MHz": 0.571}, "Ca2": {"Vzz_1e21_V_per_m2": 2.17, "asymmetry": 0.08, "isotope": "43Ca", "quadrupole_coupling_size_MHz": 2.14, "highest_NQR_line_MHz": 0.459}, "Ca3": {"Vzz_1e21_V_per_m2": 1.7, "asymmetry": 0.27, "isotope": "43Ca", "quadrupole_coupling_size_MHz": 1.68, "highest_NQR_line_MHz": 0.357}, "Ca4": {"Vzz_1e21_V_per_m2": 0.59, "asymmetry": 0.89, "isotope": "43Ca", "quadrupole_coupling_size_MHz": 0.579, "highest_NQR_line_MHz": 0.113}, "Pt": {"Vzz_1e21_V_per_m2": 7.7, "asymmetry": 0.05, "Vzz_axis": "along b"}, "Ag": {"Vzz_1e21_V_per_m2": 3.33, "asymmetry": 0.36}}}, "structure": {"cell": {"a": 9.562, "b": 4.158, "c": 13.07}, "sites": [["Ca", "2a", 0, 0, 0], ["Ca", "2b", 0.5, 0, 0.1518], ["Ca", "4c", 0.1761, 0, 0.7327], ["Ca", "4c", 0.3043, 0, 0.4369], ["Pt", "2a", 0, 0, 0.3417], ["Ag", "2b", 0.5, 0, 0.8304]], "relaxed_in": "r²SCAN", "starting_structure": "a guess, made by putting other elements into another crystal's structure, and relaxing or resizing it with learned potentials"}, "ground_state": {"method": "r²SCAN", "program": "dft", "energy_above_hull_meV_per_atom": 12, "magnetic_order": null}, "notes_on_the_results": {"notes": ["By Löwdin's projections in the DFT code, Pt's d orbitals hold 9.22 electrons, and dxy + dx²−y² − (dxz + dyz)/2 − dz² is 0.00, with z along the axis of Vzz. These counts move charge from anions to cations, so they compare only between sites with like neighbours, and to about 0.03 electron. A positive imbalance makes Vzz more positive, but uneven p orbitals, which aren't counted, often outweigh it.", "The gradient at Pt is what is left of large parts that cancel.", "At Ca1, Ca2, Ca3, Ca4 and Ag, a coarser mesh of k-points may change the gradient by up to a quarter, or by 0.04 × 10²¹ V/m² where it is small.", "Where the asymmetry is near 1, Vzz's sign and axis say little."]}, "run_times": {"this_property": ["r²SCAN single point with electric field gradients (8 atoms, 1,600 k-points): 2.1 min on 4 vCPUs (Intel Xeon).", "r²SCAN single point with electric field gradients on a coarser k-mesh as a check (8 atoms, 750 k-points): 4.2 min on 4 vCPUs (Intel Xeon).", "r²SCAN single point (8 atoms, 400 k-points): 49 s on 4 vCPUs (AMD EPYC).", "Together these used 28 vCPU-minutes."]}}